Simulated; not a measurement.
{"formula": "Sc2MgCrC", "space_group": "P4/mmm", "property": "relaxed structure and formation energy", "method": {"name": "r²SCAN", "program": "dft", "known_error": "On magnetic metals in our tests, it missed measured formation enthalpies by 0.08 eV per atom and volumes by 2% on average. Its competing phases and elements may have used any of our builds. Put on one zero, their energies agreed within 0.13 meV per atom in nine of ten, but about one magnetic run in fifty ended in another state."}, "notes": ["A learned potential took the relaxation's first steps, and DFT finished it. No distortion of lower symmetry was looked for, except any that an order of spins or orbitals brings, so the crystal may be unstable against one.", "The hull is built from a list of measured and predicted phases of these elements, in the same method. Most of those were relaxed by a learned potential and then loosely by DFT, which in a few left the potential's cell as it was.", "In our tests the cohesive energies of 22 transition metals missed by 0.4 eV per atom on average, and a compound carries its elements' errors in proportion.", "The states at the Fermi level are averaged over about 0.1 eV.", "Our list of phases has no other structure of this formula, so none was compared.", "r²SCAN puts the magnetic metals Cr, Fe and Co too low in energy beside many of their compounds, so one that has been made can seem unstable, most of all where that element is among its competing phases. In our tests, the formation energies of CoSb, Co₂P, Zr₂Co, HfCo₂, FeGe, FeSi and Cr₃Si lay about 0.1 to 0.2 eV per atom above measured ones, but those of Pt's alloys with Cr or Fe (CrPt₃, FePt, FePt₃ and Fe₃Pt) lay about as far below.", "r²SCAN can give a metal moments that are too large, or that the real one lacks, and can choose the wrong order."], "values": {"formation_energy_eV_per_atom": -0.27, "energy_above_hull_meV_per_atom": 91, "cohesive_energy_eV_per_atom": 4.44, "band_gap_eV": 0.0, "states_at_fermi_level_per_eV_per_atom": 0.3, "unenhanced_sommerfeld_coefficient_mJ_per_K2_per_mol_of_atoms": 0.71, "density_g_per_cm3": 3.45, "volume_Å3_per_atom": 17.18, "magnetic_order": "ferromagnetic", "kind_of_order_is_decided_in_this_method": true, "net_moment_μB_per_formula_unit": 2.12, "dimensions_of_bonding": 3, "is_polar": false, "nearest_neighbours_Å": {"Cr–C": 1.97, "Sc–C": 2.34, "Sc–Mg": 3.05}, "neighbours": {"Sc": "2 C at 2.34 Å (180° apart), 4 Mg at 3.05 Å, 4 Cr at 3.05 Å and 4 Sc at 3.31 Å", "Mg": "8 Sc at 3.05 Å and 4 Cr at 3.31 Å [cuboctahedron]", "Cr": "2 C at 1.97 Å (180° apart), 8 Sc at 3.05 Å and 4 Mg at 3.31 Å", "C": "2 Cr at 1.97 Å (180° apart) and 4 Sc at 2.34 Å [CCr₂Sc₄ octahedron]"}, "shortest_distances_of_other_pairs_Å": {"Mg–Mg": 3.93, "Cr–Cr": 3.93}, "lowest_mixture_of_other_formulas": [{"formula": "Sc2MgC", "space_group": "R-3m", "share_of_atoms": 0.8, "formation_energy_eV_per_atom": -0.452, "structure_is_from": "Alexandria"}, {"formula": "Cr", "share_of_atoms": 0.2}], "energy_above_that_mixture_meV_per_atom": 91}, "structure": {"cell": {"a": 4.674, "c": 3.931}, "sites": [["Sc", "2e", 0, 0.5, 0.5], ["Mg", "1a", 0, 0, 0], ["Cr", "1c", 0.5, 0.5, 0], ["C", "1d", 0.5, 0.5, 0.5]], "relaxed_in": "r²SCAN", "before_relaxation": {"source": "a calculated one from the Alexandria database", "space_group": "P4/mmm", "cell": {"a": 4.653, "c": 3.922}, "sites": [["Sc", "2e", 0, 0.5, 0.5], ["Mg", "1a", 0, 0, 0], ["Cr", "1c", 0.5, 0.5, 0], ["C", "1d", 0.5, 0.5, 0.5]]}}, "notes_on_the_results": {"notes": ["The formation energy is relative to hcp Sc (ferromagnetic in r²SCAN, unlike the real metal; the moments lower that metal by about 40 meV per Sc atom), hcp Mg, antiferromagnetic bcc Cr and graphite."]}, "run_times": {"relaxation_and_ground_state": ["The learned potential PET-OMat, first guess at the structure, which DFT may not use (5 atoms): 8 s on 4 vCPUs (AMD EPYC).", "r²SCAN single point, 11 runs: from 7 s (5 atoms, 108 k-points, spin-polarised) to 20 s (10 atoms, 192 k-points, spin-polarised, light settings) on 4 vCPUs (Intel Xeon), summing to 2.5 min.", "r²SCAN single point, 2 runs (spin-polarised): 10 s (20 atoms, 96 k-points, light settings) and 14 s (10 atoms, 512 k-points) on 16 vCPUs (AMD EPYC).", "r²SCAN relaxation (5 atoms, 432 k-points, spin-polarised, 5 steps): 26 s on 4 vCPUs (Intel Xeon).", "r²SCAN relaxation, 3 runs (10 atoms, 216 k-points, spin-polarised): from 8 s (4 steps) to 14 s (6 steps) on 16 vCPUs (AMD EPYC), summing to 34 s.", "r²SCAN single point with band energies (5 atoms, 1,008 k-points, bands at 249 k-points, spin-polarised): 9 s on 16 vCPUs (Intel Xeon).", "Together these used 30 vCPU-minutes."]}}